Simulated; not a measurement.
{"formula": "BaZnF4", "space_group": "Pnma", "property": "electric field gradients and quadrupole couplings", "method": {"name": "r²SCAN", "program": "dft", "known_error": "In our tests on 74 crystals, 83 quadrupole couplings of various elements lay typically 10% from the measured ones, and within 25% four times in five, though small ones can be far off."}, "notes": ["The gradients are for atoms at rest. Vzz is the tensor's principal value of largest size. A coupling is the size of eQVzz/h, for the isotope's tabulated quadrupole moment Q (Stone, IAEA, INDC(NDS)-0833, 2021). A site's number counts its element's sites in the structure's order.", "The remaining notes are on the crystal's structure and ground state.", "The gap of a halide in r²SCAN is typically 25 to 35% too narrow, by our tests."], "caution": "Some of these results are doubtful; see the notes after them.", "structure": {"cell": {"a": 5.762, "b": 4.24, "c": 14.495}, "sites": [["Ba", "4c", 0.2506, 0.25, 0.1029], ["Zn", "4c", 0.2178, 0.25, 0.8394], ["F", "4c", -0.0167, 0.25, 0.5732], ["F", "4c", 0.0071, 0.25, 0.9455], ["F", "4c", 0.2867, 0.25, 0.3306], ["F", "4c", 0.3947, 0.25, 0.7246]], "relaxed_in": "r²SCAN", "starting_structure": "a calculated one from the Alexandria database"}, "values": {"sites": {"Ba": {"Vzz_1e21_V_per_m2": -8.4, "asymmetry": 0.9, "isotope": "137Ba", "quadrupole_coupling_size_MHz": 47.9, "highest_NQR_line_MHz": 27.0}, "Zn": {"Vzz_1e21_V_per_m2": -4.15, "asymmetry": 0.94, "Vzz_axis": "towards a neighbouring F", "isotope": "67Zn", "quadrupole_coupling_size_MHz": 12.2, "highest_NQR_line_MHz": 3.27}, "F1": {"Vzz_1e21_V_per_m2": 4.74, "asymmetry": 0.1}, "F2": {"Vzz_1e21_V_per_m2": 5.23, "asymmetry": 0.15}, "F3": {"Vzz_1e21_V_per_m2": 7.3, "asymmetry": 0.19}, "F4": {"Vzz_1e21_V_per_m2": 7.44, "asymmetry": 0.23}}}, "ground_state": {"method": "r²SCAN", "program": "dft", "energy_above_hull_meV_per_atom": 8, "magnetic_order": "none"}, "notes_on_the_results": {"notes": ["Where the asymmetry is near 1, Vzz's sign and axis say little.", "The remaining notes are on the crystal's structure and ground state.", "The crystal's relaxation moved far from the starting structure.", "Another structure of this formula, a measured one (COD 2104455) in space group Cmc2_1, lies 6 meV per atom below the crystal."]}, "run_times": {"this_property": ["r²SCAN single point with electric field gradients (24 atoms, 112 k-points): 11 s on 16 vCPUs (AMD EPYC)."]}}